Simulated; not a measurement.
{"formula": "Y7RuBr12", "space_group": "R-3", "property": "band gap", "method": {"name": "HSE06, without phonons or spin–orbit coupling", "program": "The DFT code, with its own PAW data", "known_error": "We have no test on such magnets, and in our tests on 44 magnetic insulators of 3d metals HSE06 missed the measured gap by 0.7 eV on average."}, "notes": ["In our tests on eight semiconductors of Ru or Ir, HSE06's gaps were 0.3 eV wider than measured on average, and r²SCAN's were the nearer in six.", "The remaining notes are on the crystal's structure and ground state.", "Without a U, r²SCAN+rVV10 can turn an insulating oxide or halide with moments into a metal.", "r²SCAN+rVV10 can give a metal moments that are too large, or that the real one lacks, and can choose the wrong order."], "structure": {"cell": {"a": 14.578, "c": 9.916}, "sites": [["Y", "3a", 0, 0, 0], ["Y", "18f", 0.0453, 0.1661, 0.3467], ["Ru", "3b", 0, 0, 0.5], ["Br", "18f", 0.0205, 0.5882, 0.1604], ["Br", "18f", 0.0505, 0.183, 0.8459]], "relaxed_in": "r²SCAN+rVV10", "starting_structure": "a guess, made by putting other elements into another crystal's structure, and relaxing or resizing it with learned potentials"}, "values": {"band_gap_eV": 0.16, "gap_type": null, "least_direct_gap_eV": null}, "ground_state": {"method": "r²SCAN+rVV10", "program": "dft", "energy_above_hull_meV_per_atom": 13, "band_gap_eV": 0.0, "magnetic_order": "ferromagnetic"}, "notes_on_the_results": {"notes": ["By itself the majority spin has a gap of 0.47 eV, and the minority spin one of 0.16.", "The band edges were sought over the whole zone, but the least direct gap wasn't.", "HSE06's state is the lowest that the DFT code found in a search among other orbitals, spin states and valences, in the ground state's cell and magnetic order.", "It lies 2.7 meV per atom below the state that HSE06 reaches without a search, which has no gap.", "Its electrons have less symmetry than the structure, which wasn't relaxed in that state.", "A distortion would probably widen the gap.", "The search can miss a lower state, and doesn't try orders of the charges or orbitals that need a larger cell.", "The gap is from a k-mesh of 27 points, and changes by under 1% on one of 64."]}, "run_times": {"this_property": ["HSE06 single point (20 atoms, 3×3×3 k-mesh, spin-polarised): 89 s on 16 vCPUs (Intel Xeon).", "HSE06 search for a lower state of the electrons (20 atoms, 3×3×3 k-mesh, spin-polarised): 19 min on 16 vCPUs (Intel Xeon).", "HSE06 single point with a search for the band edges (20 atoms, 3×3×3 k-mesh, spin-polarised): 44 s on 16 vCPUs (Intel Xeon).", "HSE06 single point with a search for the band edges, on a denser k-mesh (20 atoms, 4×4×4 k-mesh, spin-polarised): 2.6 min on 16 vCPUs (Intel Xeon).", "Together these used 6.3 vCPU-hours."]}}